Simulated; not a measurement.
{"formula": "ScTiO3", "space_group": "R-3", "property": "surface energy and band edges", "of": {"face": "(1 0 -1 1)", "termination": "O, with Ti at 0.42 Å, O at 0.82 Å and Sc at 1.31 Å beneath it as cut"}, "method": {"name": "r²SCAN+U (U = 1.4 eV on Ti) on a slab", "program": "dft"}, "notes": ["The cut breaks 15.5 Ti–O (2.03 to 2.10 Å) and 7.8 Sc–O (2.20 Å) bonds per nm², for the two new faces together.", "In the slab, the orbitals that have a U started from the crystal's own filling. The free atoms were slightly shaken. The outer ions' other fillings weren't searched, and one may lie lower.", "The slab is bare and stoichiometric. A learned potential (PET-OMat) chose its cut and starting positions, from which r²SCAN+U relaxed it.", "The remaining notes are on the crystal's structure and ground state.", "r²SCAN+U can choose the wrong magnetic order, or give one to a crystal that really has none.", "A U can give moments to a compound with one d electron that really has none, as it does the metal SrVO₃, and VO₂, whose ions really pair."], "caution": "Some of these results are doubtful; see the notes after them.", "values": {"surface_energy_J_per_m2": null, "ionisation_energy_eV": null, "electron_affinity_eV": null}, "structure": {"cell": {"a": 5.281, "c": 13.923}, "sites": [["Sc", "6c", 0, 0, 0.1443], ["Ti", "6c", 0, 0, 0.3501], ["O", "18f", 0.005, 0.3061, 0.2522]], "relaxed_in": "r²SCAN+U (U = 1.4 eV on Ti)", "starting_structure": "a calculated one from the Alexandria database", "slab": {"atoms": 60, "thickness_A": 13.0, "surface_cell": {"a": 5.28, "b": 9.77, "gamma": 90.0}}}, "ground_state": {"method": "r²SCAN+U", "program": "dft", "energy_above_hull_meV_per_atom": 33, "magnetic_order": "antiferromagnetic"}, "notes_on_the_results": {"notes": ["The slab, or the cell that it's set against, may not have kept the crystal's state of spins and orbitals. So its figures are unreliable, and none is given as a value."], "on_the_method": {"known_error": "None applies, since it gives no value."}}, "run_times": {"this_property": ["The learned potential PET-OMat, first guess at the structure, which DFT may not use (20 atoms): 7 s on 4 vCPUs (AMD EPYC).", "The learned potential PET-OMat, screening and relaxations of candidate slabs, 4 runs: from 58 s (at most 96 atoms, 1 face) to 6.2 min (at most 200 atoms, 8 faces) on 16 vCPUs, summing to 9.6 min.", "r²SCAN+U relaxation in a fixed cell, 8 runs (spin-polarised): from 61 s (20 atoms, 144 k-points, 6 steps) to 9.3 min (60 atoms, 25 k-points, cell with vacuum, 6 steps) on 16 vCPUs, summing to 35 min.", "r²SCAN+U relaxation in a fixed cell (20 atoms, 48 k-points, spin-polarised, 6 steps): 54 s on 4 vCPUs (AMD EPYC 9R45).", "r²SCAN+U single point, 3 runs (20 atoms, spin-polarised): from 23 s (56 k-points) to 47 s (48 k-points) on 4 vCPUs, summing to 96 s.", "r²SCAN+U single point, 7 runs (spin-polarised): from 17 s (20 atoms, 144 k-points) to 1.9 min (60 atoms, 12 k-points, cell with vacuum) on 16 vCPUs, summing to 7.5 min.", "r²SCAN+U single point with band energies (60 atoms, 36 k-points, bands at 38 k-points, spin-polarised, cell with vacuum): 7.7 min on 16 vCPUs (Intel Xeon).", "r²SCAN+U single point with band energies (20 atoms, 32 k-points, bands at 1 k-point, spin-polarised): 12 s on 4 vCPUs (Intel Xeon).", "HSE06 single point (20 atoms, 32 k-points, spin-polarised): 18 s on 16 vCPUs (Intel Xeon).", "HSE06 single point (40 atoms, 16 k-points, spin-polarised, cell with vacuum): 58 min on 16 vCPUs (AMD EPYC).", "Together these used 32 vCPU-hours.", "These runs were for 4 cuts of its faces together."]}}